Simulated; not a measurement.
{"subject": "Diffusion of one Ru adatom on Ru(0001) with Ga in a quarter of its top layer", "series": ["Adatoms on Ru(0001) with Ga in a quarter of its top layer, in which the adatom changes", "Ru adatoms on Ru(0001), with a solute in a quarter of its top layer, in which the solute changes"], "substrate": "The cell has Ga₄Ru₆₀ and one adatom, in 10.76 × 10.76 Å at 60°, and is 21.9 Å high. It was cut from the hcp crystal (a = 2.691 Å in PBEsol, and r²SCAN+rVV10's c/a of 1.577), with close-packed rows along x, and its lowest 32 atoms are held. The added element's arrangement is a chosen model, p(2×2), and wasn't compared with others, such as mixed, clustered or misfitted ones. The clean slab was relaxed in each semilocal method, also from one random shake, which found nothing lower by over 0.02 eV. No other reconstruction was tried, whatever the real face does.", "method": {"PBEsol": "Plane-wave PAW in the DFT code, with a cutoff of 420 eV (the middle of a smooth one), 3 × 3 k-points centred on Γ, Gaussian smearing of 0.15 eV extrapolated to zero, and a dipole correction. Spin is collinear, with a free moment. Each site and saddle is converged to 0.03 eV/Å on DFT's own forces, and each saddle's DFT curvature along its path is negative or nearly zero, unless a doubt says otherwise. Forces had an SCF tolerance of 1e-6 eV an atom, which is looser than the default. Each energy had the default, and the program's search for lower electronic states. In a magnetic slab that search keeps the order of the slab's moments.", "r²SCAN+rVV10": "Converged in the same way at its own lattice constant (+0.2%), with a cutoff of 450 eV. Its points began at PBEsol's, and it had no search of its own for other sites or paths.", "RPBE": "Converged in the same way at its own lattice constant (+1.6%), with a cutoff of 420 eV. Its points began at PBEsol's, and it had no search of its own for other sites or paths.", "search": "The learned potential PET-MAD-S v1.6.0 and then PET-OMAD-S v1.0.0, corrected to this case's 22 PBEsol points, proposed the structures. From 9 unlike places it found 3 sites and traced 1 path between sites, and 1 exchange with one surface atom, of which DFT followed the lowest if it came within about 0.6 eV of the hops. Every energy here is DFT's, but which sites a saddle joins, and the stability of each point in other directions, rest on that corrected potential. An exchange that DFT didn't follow can still end far below the adatom's lowest site.", "left_out": "The energies have no zero-point or thermal part, and no spin–orbit coupling. The cell is neutral, and the surface has no defects but those named."}, "known_errors": ["No measurement on a strained, capped, alloyed or partly covered metal was compared. Against 87 measured barriers on flat faces, mostly of metals, r²SCAN+rVV10's median error is 26% (0.08 eV), more often too high than too low, which misses our mark of 20%. Between cases that share an adatom or a substrate and differ by over 0.1 eV, it has the right order in 169 of 186 pairs, with a mean error of 47% of the mean difference. The measurements have errors too, and those of different laboratories sometimes differ severalfold. On the 67 that all three have, the median errors are 25% in r²SCAN+rVV10, 26% in PBEsol and 19% in RPBE.", "Against 26 measured adsorption energies of metal atoms, nearly all on metals, r²SCAN+rVV10's median error is 26% (0.53 eV; always guessing the measured median gives 15%), and it binds too strongly in 21. That misses our mark of 10%.", "A harder search from other starts, begun on another potential, was made for 24 random cases of this sort. It changed none of 31 barriers by over 0.03 eV, and 2 more had a value in only one of the searches. Rearranged structures are only met by chance, and it met one over 0.1 eV below the usual search's lowest in 1 of those cases. In one its lowest site was 1.6 eV (20%) higher.", "In 15 random cases on flat metals, two more layers with a finer k-mesh and more vacuum changed barriers by a mean of 0.01 eV (2% of their mean size) and at most 0.03 eV, and adsorption energies by a mean of 0.04 eV (1% or less of their mean size) and at most 0.14 eV. In 1 case the larger cell gave no barrier. In one more the two cells' lowest sites were unlike structures, 2.8 eV apart.", "In 11 random cases on flat metals, a wider cell changed barriers by a mean of 0.01 eV (3% of their mean size) and at most 0.07 eV, and adsorption energies by a mean of 0.04 eV (1% of their mean size) and at most 0.11 eV. In one more the two cells' lowest sites were unlike structures, 1.1 eV apart."], "meanings": "An adsorption energy is from the clean slab and the free atom, and is negative where the atom binds. A barrier for hopping is the highest saddle on the lowest route that was found from the adatom's lowest site to a copy of it, less that site's energy. A structure counts as rearranged, and not as a site, if an atom of the slab has left its place, or if the adatom lies over 2 Å below where it would touch the slab from above (by covalent radii).", "doubts": ["Some of these results are doubtful; see the notes after them."], "energies_eV": {"barrier for hopping, in the easiest direction": {"PBEsol": 0.803, "r²SCAN+rVV10": 0.537, "RPBE": 0.73}, "adsorption energy": {"PBEsol": -6.105, "r²SCAN+rVV10": -4.893, "RPBE": -4.657}}, "agreement_between_methods": ["The barrier for hopping spans 0.266 eV among these 3 methods, or 39% of their mean size.", "The adsorption energy spans 1.448 eV among these 3 methods, or 28% of their mean size.", "They agree on the sign of each energy that more than one of them gives."], "rates_per_second": {"about": "At 25, 100, 250 and 400 °C, for crossing one copy of that saddle from the site that its barrier counts from, by transition-state theory with no tunnelling or recrossing. Every method takes PBEsol's prefactors, which treat the adatom alone, on a held slab, as a quantum harmonic oscillator. The prefactors haven't been checked against measurements, and an error of 0.1 eV in a barrier changes a rate 49-fold at 25 °C and 5.6-fold at 400 °C.", "hopping, in the easiest direction": {"prefactor": "3.2e12, 3.2e12, 3.2e12, 3.2e12 (from vibrations of 3.8, 3.8 and 6.4 THz at the site, and 4.4 and 6.5 THz across the saddle)", "PBEsol": "8.7e-2, 4.6e1, 5.9e4, 3.1e6", "r²SCAN+rVV10": "2.7e3, 1.8e5, 2.2e7, 3.1e8", "RPBE": "1.5e0, 4.5e2, 3.0e5, 1.1e7", "fastest_over_slowest": "3.1e4, 3.9e3, 3.7e2, 98"}}, "routes_in_PBEsol": {"barrier for hopping, in the easiest direction": "Routes of this height span the whole plane. On the corrected potential one of them has 2 moves, of 2.7 and 2.7 Å, and advances by (-2.7, 4.7) Å."}, "sites_and_saddles_in_PBEsol": {"lowest site": {"place": "an hcp hollow (above an atom of the second layer)", "nearest_neighbours_A": "1 Ru at 2.34, 2 Ru at 2.35", "height_over_the_clean_slab's_outermost_atom_A": 1.42, "most_displaced_atom_of_the_slab": "Ru, by 0.19 Å", "adatom's_Bader_charge_e": -0.06, "adatom's_Hirshfeld_moment_muB": 0.0, "change_in_the_work_function_eV": -0.38, "atoms_around_the_adatom_A": "Ru 0.00 0.00 0.00; Ru 0.00 1.72 -1.59; Ru 1.49 -0.86 -1.59; Ru -1.49 -0.86 -1.59; Ga -2.73 1.58 -1.40; Ga 0.00 -3.15 -1.40; Ga 2.73 1.58 -1.40; Ru 0.00 0.00 -3.72"}, "saddle of the hop": {"energy_over_the_lowest_site_eV": 0.803, "place": "0.3 Å from a bridge", "nearest_neighbours_A": "1 Ru at 2.24, 1 Ga at 2.38, 1 Ru at 2.55", "height_over_the_clean_slab's_outermost_atom_A": 1.49, "most_displaced_atom_of_the_slab": "Ga, by 0.35 Å", "adatom's_Bader_charge_e": -0.13, "adatom's_Hirshfeld_moment_muB": 0.0, "change_in_the_work_function_eV": -0.35, "adatom's_rough_share_of_the_motion_along_the_path": 0.85, "atoms_around_the_adatom_A": "Ru 0.00 0.00 0.00; Ru 1.42 0.23 -1.72; Ga -1.76 0.32 -1.57; Ru -0.09 -1.97 -1.62; Ru -0.10 2.49 -1.70; Ru 2.64 -2.13 -1.75; Ru -2.79 -2.15 -1.74; Ru -0.08 1.02 -3.79; Ru 2.67 2.62 -1.72"}, "other site 1": {"energy_over_the_lowest_site_eV": 0.348, "place": "0.2 Å from an hcp hollow (above an atom of the second layer)", "nearest_neighbours_A": "2 Ru at 2.31, 1 Ga at 2.44", "height_over_the_clean_slab's_outermost_atom_A": 1.45, "most_displaced_atom_of_the_slab": "Ru, by 0.19 Å", "adatom's_Bader_charge_e": -0.13, "adatom's_Hirshfeld_moment_muB": 0.0, "change_in_the_work_function_eV": -0.36, "atoms_around_the_adatom_A": "Ru 0.00 0.00 0.00; Ru 1.31 -0.97 -1.63; Ru -0.18 1.62 -1.63; Ga -1.70 -0.98 -1.46; Ru 2.48 1.43 -1.69; Ru -0.23 -3.26 -1.70; Ru -2.94 1.43 -1.70; Ru -0.20 -0.12 -3.75"}}, "clean_surface": {"work_function_eV": {"PBEsol": 4.93, "r²SCAN+rVV10": 4.92, "RPBE": 4.63}, "top_layer's_d_band_centre_from_the_Fermi_level_eV": {"PBEsol": {"Ru": -1.41}}, "largest_Hirshfeld_moment_of_an_atom_muB": {"PBEsol": 0.0, "r²SCAN+rVV10": 0.68, "RPBE": 0.0}}, "free_atom": {"moment_muB": {"PBEsol": 4.0, "r²SCAN+rVV10": 4.0, "RPBE": 4.0}}, "notes_on_the_results": {"doubts": ["The methods give the adatom unlike spins at its lowest site, with 0.0 μB in PBEsol, 1.2 μB in r²SCAN+rVV10 and 0.0 μB in RPBE.", "The clean slab is magnetic in r²SCAN+rVV10 (up to 0.68 μB on an atom), but not in PBEsol and RPBE. That magnetism may be an error of the functional, which its values then carry."]}, "run_times": ["r²SCAN+rVV10 relaxation of a bulk metal in the DFT code (2 atoms): 12 s on 8 vCPUs (AMD EPYC).", "r²SCAN+rVV10 relaxation of a clean slab (64 atoms): 1,006 s on 16 vCPUs (AMD EPYC).", "PBEsol relaxation of a bulk metal in the DFT code (2 atoms): 8 s on 8 vCPUs (AMD EPYC).", "PBEsol relaxation of a clean slab, 2 runs (64 atoms): 69 to 220 s each on 16 vCPUs (AMD EPYC).", "search for sites and paths on the learned potential PET-MAD-S v1.6.0 (65 atoms): 300 s on 8 vCPUs (AMD EPYC).", "PBEsol single points that steer the search in the DFT code, 7 runs (65 atoms): 101 to 322 s each on 16 vCPUs (AMD EPYC, Intel Xeon).", "search for sites and paths on the learned potential PET-OMAD-S v1.0.0, corrected to the DFT points so far, 2 runs (65 atoms): 162 to 206 s each on 8 vCPUs (AMD EPYC).", "PBEsol points that settle a minimum, and its search for lower states, in the DFT code, 2 runs (65 atoms): 456 to 522 s each on 16 vCPUs (AMD EPYC, Intel Xeon).", "PBEsol points that settle a saddle, and its search for lower states, in the DFT code (65 atoms): 647 s on 16 vCPUs (Intel Xeon).", "PBEsol single point of a clean slab, with the search for lower states, in the DFT code (64 atoms): 327 s on 16 vCPUs (Intel Xeon).", "PBEsol states of a free atom in the DFT code (1 atoms): 14 s on 8 vCPUs (AMD EPYC).", "PBEsol single points for the adatom's vibrations in the DFT code, 2 runs (65 atoms): 117 to 128 s each on 16 vCPUs (AMD EPYC).", "r²SCAN+rVV10 single point of a clean slab, with the search for lower states, in the DFT code (64 atoms): 308 s on 16 vCPUs (AMD EPYC).", "r²SCAN+rVV10 states of a free atom in the DFT code (1 atoms): 40 s on 8 vCPUs (AMD EPYC).", "r²SCAN+rVV10 points that settle a minimum, and its search for lower states, in the DFT code (65 atoms): 1,417 s on 16 vCPUs (AMD EPYC).", "r²SCAN+rVV10 points that settle a saddle, and its search for lower states, in the DFT code (65 atoms): 653 s on 16 vCPUs (AMD EPYC).", "RPBE relaxation of a bulk metal in the DFT code (2 atoms): 8 s on 8 vCPUs (AMD EPYC).", "RPBE relaxation of a clean slab, 2 runs (64 atoms): 55 to 390 s each on 16 vCPUs (AMD EPYC, Intel Xeon).", "RPBE single point of a clean slab, with the search for lower states, in the DFT code (64 atoms): 200 s on 16 vCPUs (AMD EPYC).", "RPBE states of a free atom in the DFT code (1 atoms): 16 s on 8 vCPUs (AMD EPYC).", "RPBE points that settle a minimum, and its search for lower states, in the DFT code (65 atoms): 218 s on 16 vCPUs (AMD EPYC).", "RPBE points that settle a saddle, and its search for lower states, in the DFT code (65 atoms): 355 s on 16 vCPUs (AMD EPYC)."]}